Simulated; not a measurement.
{"formula": "Cs2PdSe8", "space_group": "I4_1/acd", "property": "relaxed structure and ground state", "method": {"name": "HSEsol", "program": "dft", "in_general": "The crystal is relaxed with density functional theory in a plane-wave PAW code, using HSEsol, a hybrid of PBEsol with a quarter of exact exchange at short range, with spin. DFT starts from a learned potential's guess (PET-MAD or PET-OMat) where that lies near the starting structure, and from the starting structure too where the guess goes far. A few collinear magnetic orders are tried wherever a moment survives, and the relaxation keeps the starting symmetry unless such an order lowers it. All this is at 0 K, for perfectly ordered crystals, without zero-point energy, spin–orbit coupling, a Hubbard U or long-range dispersion forces. Here r²SCAN relaxes each crystal first and searches its magnetic orders. HSEsol then relaxes it again on a coarser k-mesh, and its energy is corrected to the usual mesh by the change that r²SCAN shows between the two. In HSE06, where we tested it, that leaves an error of about 2 meV per atom in an insulator, and up to 20 in a metal. Where both functionals give a crystal no moments and a gap of over 0.15 eV, and r²SCAN shows that the coarser mesh displaces its structure, that is corrected in the same way.", "caveats": ["HSEsol keeps HSE06's screening length, which HSE06's authors chose partly by its agreement with 13 solids' measured band gaps, and this crystal may have been among them."]}, "values": {"volume_Å3_per_atom": 32.78, "density_g_per_cm3": 4.62, "formation_energy_eV_per_atom": -0.59, "band_gap_eV": 2.12, "least_direct_gap_eV": 2.12, "magnetic_order": "none"}, "structure": {"origin_choice": 2, "cell": {"a": 14.932, "c": 12.938}, "sites": [["Cs", "16f", 0.1166, 0.3666, 0.125], ["Pd", "8a", 0, 0.25, 0.375], ["Se", "32g", 0.0318, 0.0911, 0.8831], ["Se", "32g", 0.0923, 0.0036, 0.3408]], "relaxed_in": "HSEsol", "starting_structure": "a calculated one from the Materials Project", "before_relaxation": {"space_group": "I4_1/acd", "origin_choice": 2, "cell": {"a": 15.221, "c": 13.165}, "sites": [["Cs", "16f", 0.1156, 0.3656, 0.125], ["Pd", "8a", 0, 0.25, 0.375], ["Se", "32g", 0.0289, 0.0917, 0.8841], ["Se", "32g", 0.0928, 0.0047, 0.3404]]}}, "notes_on_the_results": {"notes": ["Relaxed Cs₂PdSe₈: space group I4_1/acd, 44 atoms in the primitive cell, 32.78 Å³ per atom, 4.62 g/cm³", "Neighbours: Cs has 10 Se at 3.59 to 4.17 Å and 2 Pd at 4.06 Å [2 more Se at 4.61 Å]. Pd has 4 Se at 2.42 Å [PdSe₄ square]. Se1 has 1 Se at 2.33 Å, 1 Pd at 2.42 Å (Se–Se–Pd 113°) and 3 Cs (1 at 3.59, 1 at 3.63 and 1 at 3.89 Å). Se2 has 2 Se at 2.33 and 2.35 Å (105° apart) and 2 Cs at 3.76 and 4.17 Å.", "Formation energy: −0.590 eV per atom, from bcc Cs (space group Im-3m), fcc Pd (space group Fm-3m, ferromagnetic in the lowest state that our search found in HSEsol, unlike the real metal) and trigonal Se (space group P3_121).", "Magnetism: no moments.", "r²SCAN had relaxed the crystal to 34.61 Å³ per atom.", "Band gap (HSEsol): 2.12 eV, direct, at a point near k = (1, 0, 0.06). On this structure r²SCAN's gap is 1.53 eV, and direct. Here k is in the reciprocal axes of the conventional cell."]}, "run_times": {"this_calculation": ["The learned potential PET-MAD, first guess at the structure, which DFT may not use (44 atoms): 11 s on 4 vCPUs (Intel Xeon).", "r²SCAN single point, 3 runs (44 atoms): from 20 s (3×3×3 k-mesh) to 33 s (2×2×2 k-mesh, spin-polarised) on 16 vCPUs, summing to 76 s.", "r²SCAN single point (44 atoms, 4 k-points): 25 s on 4 vCPUs (AMD EPYC).", "r²SCAN relaxation (44 atoms, 2×2×2 k-mesh, 5 steps): 56 s on 16 vCPUs (Intel Xeon).", "HSEsol relaxation (44 atoms, 4 k-points, 5 steps): 30 min on 32 vCPUs (AMD EPYC).", "r²SCAN single point with band energies, 3 runs (44 atoms, 2×2×2 k-mesh): from 25 s (bands at 11 k-points) to 51 s (bands at 29 k-points) on 16 vCPUs (AMD EPYC), summing to 1.8 min.", "HSEsol single point with band energies (44 atoms, 4 k-points, bands at 1 k-point): 5.2 min on 32 vCPUs (AMD EPYC).", "Together these used 20 vCPU-hours."]}}